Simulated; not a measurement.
{"material": "A free film of polar orthorhombic (Pca2₁) HfO2 with (100) faces, 6 layers of cations thick, at its crystal's own lattice, with 1 × (O replaced by NH) on each face of the cell", "series": ["A free film of polar orthorhombic (Pca2₁) HfO2 with (100) faces, 6 layers of cations thick, at its crystal's own lattice, with both faces ended alike. What changes is the ending.", "A free film of HfO2 with faces that come from the fluorite cube's {100}, 6 layers of cations thick, at its crystal's own lattice, with 1 × (O replaced by NH) on each face of the cell. What changes is the phase and its face.", "A free film of a compound in the phase polar orthorhombic (Pca2₁) with (100) faces, 6 layers of cations thick, at its crystal's own lattice, with 1 × (O replaced by NH) on each face of the cell. What changes is the compound.", "A free film of polar orthorhombic (Pca2₁) HfO2 with (100) faces, 6 layers of cations thick, at its crystal's own lattice, with n × (O replaced by NH) on each face of the cell. What changes is the number n."], "method": "Plane-wave PAW DFT in VASP 6.6.1, with static nuclei and a 600 eV cutoff, on a neutral periodic film of Hf12O22N2H2 with 14 Å of vacuum and a dipole correction. It was cut from the crystal's r²SCAN+rVV10 structure (indexed on a cell of 5.225, 5.015 and 5.038 Å at 90.0°, 90.0° and 90.0°), with a face of 5.015 × 5.038 Å at 90.0°. Energies are on a 2×2 k-mesh that is shifted off Γ. Levels are on a 2×2 one with Γ, which can miss a band's edge, and so are HSE06's energies, as differences from r²SCAN+rVV10's. One-shot HSE06 is HSE06's energy and levels on r²SCAN+rVV10's orbitals, without self-consistency. There is no vibrational energy, substrate or electrode. The learned potential PET-MAD, with an electrostatic term of ours, relaxed 429 arrangements of a face on 1 cut of the crystal, with the inside held, and then 27 whole films. With its steps, r²SCAN+rVV10 relaxed 2 structures, and this is the lowest that keeps the phase. The others ended +0.07 eV from it. No larger cell was searched, and no other phase unless the film fell into it. Every atom was free, with no symmetry. The other functionals' values are single points on that structure and on its crystal's. By our own marks, a film keeps its phase if at most a twentieth of its middle layers' bonds break, as few are new, and as vectors they lie within 0.35 Å of the crystal's on average. A bond that moves by over 1.2 Å counts as broken.", "known_errors": ["We have no measured energy for this sort of ending.", "The crystals' ionisation energies in HSE06, one-shot or self-consistent, against 9 from photoemission on oxides and GaN: 7% off on average (our mark is 10%), and 3 are too large in size; the changes between them are 71% off (mark 50%), and 24 of 27 go the right way. This missed our marks.", "A search with twice the effort, from another seed, found a lower form, by over 0.02 J/m², in 3 of 34 films with an ending or moved ions that keep their phase. The largest gain was 0.09 J/m², or 8% of their mean surface energy.", "The records give the forms so found, but a film with no such start may have missed as much.", "With hydrogen on the faces, the levels depend on which of several nearly tied arrangements is lowest. In 33 of our first 94 watered films with several forms, those within 0.1 eV of each other differed by over 0.5 eV in the vacuum's step, and by up to 1.9 eV, or 30% of an ionisation energy.", "In PBEsol, Quantum ESPRESSO's energies for each area differ from VASP's by 1.1% on average, in 82 of our bare films.", "On average over the 348 of our bare HfO2 films that had both, one-shot HSE06 differs from self-consistent HSE06 by 0.3% in the energy for each area, +0.05 eV (+0.6%) in the ionisation energy and +0.13 eV (+2.5%) in the gap.", "Another code, our DFT code, with its own PAW files, puts the polar, antipolar and tetragonal crystals' r²SCAN+rVV10 energies over the monoclinic's within 2.1 meV per cation of VASP's, and within 3.5%."], "doubts": ["Some of these results are doubtful; see the notes after them."], "thickness_at_the_crystal's_density_nm": 1.57, "r²SCAN+rVV10_phase": "Of the 42 bonds that its middle has as cut, it has broken 0, and it has made 0 new. As vectors they lie 0.10 Å from the crystal's. The coordination there is 6.6. So it keeps its phase.", "energies": {"about": "The film's energy over that of its crystal and the gases, for the area of its two faces, so it's their mean. The cell takes up 2 NH3 and gives off 2 H2O, as free molecules at 0 K.", "surface_energy_J_per_m2": {"r²SCAN+rVV10": 2.629, "r²SCAN": 2.371, "PBEsol": 2.242, "LDA": 2.497, "one-shot HSE06": 2.155, "HSE06": 2.147, "spread_as_percent_of_the_main_value": 18}, "the_compound's_usual_phase": "monoclinic (P2₁/c)", "the_film's_energy_over_that_phase's_crystal_and_the_gases_meV_per_cation": {"r²SCAN+rVV10": 735.8, "r²SCAN": 684.9, "PBEsol": 649.3, "LDA": 704.7, "one-shot HSE06": 638.2, "HSE06": 636.6}, "its_own_crystal's_part_of_that_meV_per_cation": {"r²SCAN+rVV10": 44.8, "r²SCAN": 61.7, "PBEsol": 60.0, "LDA": 48.6, "one-shot HSE06": 71.9, "HSE06": 72.4}, "coverage": "3.96 × (O replaced by NH) per nm²", "energy_of_the_change_from_the_bare_film_eV": {"for": "each (O replaced by NH)", "r²SCAN+rVV10": 1.013, "r²SCAN": 1.056, "PBEsol": 0.961, "LDA": 0.922, "one-shot HSE06": 0.984, "HSE06": 0.981, "methods_agree_on_the_sign": "yes"}}, "r²SCAN+rVV10_stress": {"about": "The film's stress beyond its crystal's, as the mean of its two faces. It's positive where a face would shrink, and x is along the cell's first axis.", "surface_stress_N_per_m": {"xx": 0.25, "yy": 0.29, "xy": -5.56}}, "r²SCAN+rVV10_polarisation": {"cations'_mean_shift_against_the_anions_along_x_y_and_the_normal_A": {"in_the_crystal": [0.0, -0.287, 0.0], "in_the_film's_middle": [0.006, -0.251, 0.0]}, "about_that_shift": "The film's is the crystal's, plus the mean change in each middle cation's offset from the centre of the 8 anions that are its nearest in the unstrained crystal.", "that_shift_in_the_middle_along_the_crystal's_as_percent_of_it": 87}, "levels_eV": {"the_top's_vacuum_over_the_bottom's": {"r²SCAN+rVV10": 0.0, "r²SCAN": 0.0, "PBEsol": 0.0, "LDA": 0.0, "HSE06": 0.0}, "about_the_edges": "Against the vacuum beside each face. The film's own edges are its last filled and first empty levels, wherever in the film they lie. The crystal's edges are those of the bulk, placed by the mean potential at the middle layers' cations, so they leave out surface states and confinement.", "the_film's_own_edges": {"r²SCAN+rVV10": {"top": {"ionisation_energy": 5.8, "electron_affinity": 2.37}, "bottom": {"ionisation_energy": 5.8, "electron_affinity": 2.37}, "gap": 3.43}, "one-shot HSE06": {"top": {"ionisation_energy": 6.37, "electron_affinity": 1.94}, "bottom": {"ionisation_energy": 6.37, "electron_affinity": 1.94}, "gap": 4.43}, "HSE06": {"top": {"ionisation_energy": 6.34, "electron_affinity": 1.99}, "bottom": {"ionisation_energy": 6.34, "electron_affinity": 1.99}, "gap": 4.35}}, "the_crystal's_edges": {"r²SCAN+rVV10": {"top": {"ionisation_energy": 6.93, "electron_affinity": 1.94}, "bottom": {"ionisation_energy": 6.93, "electron_affinity": 1.94}, "gap": 4.99}, "one-shot HSE06": {"top": {"ionisation_energy": 7.68, "electron_affinity": 1.44}, "bottom": {"ionisation_energy": 7.68, "electron_affinity": 1.44}, "gap": 6.24}, "HSE06": {"top": {"ionisation_energy": 7.67, "electron_affinity": 1.52}, "bottom": {"ionisation_energy": 7.67, "electron_affinity": 1.52}, "gap": 6.15}}, "change_in_the_crystal's_ionisation_energy_from_the_bare_film_as_the_faces'_mean": {"r²SCAN+rVV10": -1.11, "one-shot HSE06": -1.12, "HSE06": -1.12, "methods_agree_on_the_sign": "yes"}}, "r²SCAN+rVV10_structure": {"about": "Coordinations are Hoppe's effective ones, with their weighted bond lengths. An anion's charge is Bader's, with its hydrogens'. A face's anions are those down to 1.2 Å under its outer layer of cations.", "space_group_within_0.05_A": "Pc", "its_cut_leaves_two_like_faces": true, "the_crystal": {"coordination": 6.8, "bond_A": 2.131, "bader_charge_e": 2.66, "anions": ["4 O on 3 cations at 2.10 Å, -1.32 e", "4 O on 4 cations at 2.17 Å, -1.34 e"]}, "layers_of_cations_from_the_top": {"coordination": [4.9, 6.4, 6.6, 6.6, 6.4, 4.9], "bond_A": [2.063, 2.112, 2.122, 2.122, 2.112, 2.063], "bader_charge_e": [2.54, 2.66, 2.66, 2.66, 2.66, 2.54]}, "spacings_between_them_A": [2.62, 2.63, 2.625, 2.63, 2.62], "their_changes_from_the_crystal's_percent": [0.3, 0.7, 0.5, 0.7, 0.3], "each_face's_anions_and_any_foreign_ones_inside": {"top": ["1 NH on 2 cations at 2.10 Å, -1.16 e", "1 O on 2 cations at 2.00 Å, -1.28 e", "1 O on 3 cations at 2.06 Å, -1.30 e", "1 O on 4 cations at 2.20 Å, -1.34 e"], "bottom": ["1 NH on 2 cations at 2.10 Å, -1.16 e", "1 O on 2 cations at 2.00 Å, -1.28 e", "1 O on 3 cations at 2.06 Å, -1.30 e", "1 O on 4 cations at 2.20 Å, -1.34 e"]}, "cell_A": [[5.015, 0.0, 0.0], [0.0, 5.038, 0.0], [0.0, 0.0, 31.4]], "fractional_positions": {"H": "0.4798 0.9812 0.7777; 0.4797 0.4812 0.2223", "N": "0.4797 0.9966 0.7454; 0.4794 0.4966 0.2546", "O": "0.9915 0.5244 0.7371; 0.9519 0.0622 0.6837; 0.4768 0.4998 0.6758; 0.4725 0.0003 0.6609; 0.9545 0.5731 0.6503; 0.0600 0.0928 0.6015; 0.5321 0.5005 0.5892; 0.5342 0.0011 0.5787; 0.0619 0.5986 0.5651; 0.9343 0.1014 0.5185; 0.4635 0.5006 0.5045; 0.4635 0.0006 0.4955; 0.9343 0.6014 0.4815; 0.0618 0.0986 0.4349; 0.5341 0.5011 0.4213; 0.5320 0.0005 0.4108; 0.0599 0.5928 0.3985; 0.9544 0.0731 0.3497; 0.4724 0.5004 0.3391; 0.4766 0.9999 0.3242; 0.9518 0.5622 0.3163; 0.9912 0.0243 0.2629", "Hf": "0.2425 0.2587 0.7114; 0.7348 0.7600 0.7066; 0.7354 0.2475 0.6302; 0.2620 0.7519 0.6209; 0.2644 0.2492 0.5469; 0.7338 0.7504 0.5367; 0.7337 0.2504 0.4633; 0.2644 0.7492 0.4531; 0.2619 0.2519 0.3791; 0.7353 0.7475 0.3698; 0.7346 0.2600 0.2934; 0.2424 0.7588 0.2886"}}, "notes_on_the_results": {"doubts": ["The bare film that its change counts from is only metastable, 0.06 J/m² over one that has left the phase, in r²SCAN+rVV10."]}, "run_times": ["a crystal's r²SCAN+rVV10 relaxation in VASP, with steps from PET-MAD (12 atoms): 430 s on 8 vCPUs (AMD EPYC).", "a search of the faces with the learned potential PET-MAD, 5 runs (36 to 38 atoms): 93 to 260 s each on 16 vCPUs (AMD EPYC, Intel Xeon).", "a film's r²SCAN+rVV10 relaxation in VASP, with steps from PET-MAD, 4 runs (36 to 38 atoms): 458 to 788 s each on 16 vCPUs (AMD EPYC).", "relaxations with the learned potential PET-MAD, 3 runs (36 to 38 atoms): 28 to 57 s each on 8 vCPUs (AMD EPYC, Intel Xeon).", "a film's single points in VASP, in r²SCAN+rVV10, r²SCAN, PBEsol and the LDA, with Bader's charges by critic2, 2 runs (36 to 38 atoms): 396 to 2,257 s each on 16 vCPUs (AMD EPYC).", "a film's one-shot HSE06 single point in VASP, after one in r²SCAN+rVV10, 2 runs (36 to 38 atoms): 398 to 413 s each on 16 vCPUs (AMD EPYC).", "a film's HSE06 single point in VASP, after one in r²SCAN+rVV10, 2 runs (36 to 38 atoms): 1,683 to 1,705 s each on 32 vCPUs (AMD EPYC).", "a crystal's single points in VASP, in r²SCAN+rVV10, r²SCAN, PBEsol and the LDA, with Bader's charges by critic2, 2 runs (12 atoms): 174 to 257 s each on 8 vCPUs (AMD EPYC).", "a crystal's one-shot HSE06 single point in VASP, after one in r²SCAN+rVV10, 3 runs (12 atoms): 95 to 135 s each on 8 vCPUs (AMD EPYC).", "a crystal's HSE06 single point in VASP, after one in r²SCAN+rVV10 (12 atoms): 544 s on 16 vCPUs (AMD EPYC).", "a crystal's HSE06 single point in VASP, after one in r²SCAN+rVV10, 2 runs (12 atoms): 583 to 599 s each on 32 vCPUs (AMD EPYC).", "a crystal's r²SCAN+rVV10 relaxation in VASP, with steps from PET-MAD (12 atoms): 473 s on 16 vCPUs (AMD EPYC).", "a crystal's single points in VASP, in r²SCAN+rVV10, r²SCAN, PBEsol and the LDA, with Bader's charges by critic2 (12 atoms): 176 s on 16 vCPUs (AMD EPYC).", "a molecule's r²SCAN+rVV10 relaxation in VASP, and its single points in the other functionals, 2 runs (3 to 4 atoms): 344 to 457 s each on 16 vCPUs (AMD EPYC, Intel Xeon)."]}